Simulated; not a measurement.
{"formula": "K2Sn(BO3)2", "space_group": "R-3m", "property": "band gap", "method": {"name": "HSE06, without phonons or spin–orbit coupling, but for the values that name the coupling", "program": "dft", "known_error": "In our tests on crystals other than halides to which it gave 4 to 6 eV, HSE06 missed 14 measured band gaps by 0.4 eV on average, nearly always too narrow, and 28 edges of absorption by as much, either way."}, "notes": ["The change that spin–orbit coupling makes to the gap is from HSE06 made self-consistent with it."], "values": {"band_gap_eV": 4.31, "gap_type": "direct", "valence_top_at": "Γ", "conduction_bottom_at": "Γ", "least_direct_gap_eV": 4.31, "band_gap_with_spin_orbit_eV": 4.31, "least_direct_gap_with_spin_orbit_eV": 4.31}, "structure": {"cell": {"a": 5.203, "c": 17.606}, "sites": [["K", "6c", 0, 0, 0.2075], ["Sn", "3a", 0, 0, 0], ["B", "6c", 0, 0, 0.4005], ["O", "18h", 0.1528, 0.8472, 0.596]], "relaxed_in": "r²SCAN", "starting_structure": "a calculated one, made by putting other elements into a structure from the Materials Project or the Crystallography Open Database and relaxing it with the learned potential PET-OMat"}, "ground_state": {"method": "r²SCAN", "program": "dft", "energy_above_hull_meV_per_atom": 5, "band_gap_eV": 3.17, "band_gap_with_spin_orbit_eV": 3.17, "magnetic_order": "none"}, "run_times": {"this_property": ["HSE06 single point with band energies (11 atoms, 50 k-points, bands at 1 k-point): 7 s on 16 vCPUs (AMD EPYC).", "HSE06 single point (11 atoms, 25 k-points): 6 s on 16 vCPUs (AMD EPYC).", "HSE06+SOC single point (11 atoms, 25 k-points): 14 s on 16 vCPUs (AMD EPYC).", "Together these used 7.2 vCPU-minutes."]}}